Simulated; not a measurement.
{"formula": "Ag2SeO3", "space_group": "P2_1/c", "property": "point defect", "of": {"defect": "O vacancy", "site": ["O", "4e", 0.3124, 0.2186, 0.812]}, "method": {"name": "DD-RSH-CAM supercell at one k-point, with the atoms held where r²SCAN left them after a search in PBEsol, and corrected for its size", "program": "VASP 6.6.1, with our DFT code for the band gap and the permittivities, and pydefect 0.10.1 for the correction", "known_error": "Seven anion vacancies' levels were 0.2 eV from measured ones on average."}, "notes": ["In our tests on nine oxides of Zn, Cd or main-group metals, DD-RSH-CAM's gap was always wider than the measured one, by 0.7 eV on average. So this gap may be too wide, and levels may lie nearer one edge or both than is given.", "The remaining notes are on the crystal's structure and ground state.", "r²SCAN puts Cu's and Ag's filled d levels too high, so such a compound's gap is typically 0.8 to 1.5 eV too narrow, and can close."], "caution": "Some of these results are doubtful; see the notes after them.", "structure": {"cell": {"a": 4.821, "b": 10.358, "c": 6.986, "beta": 89.7}, "sites": [["Ag", "4e", 0.2293, 0.0848, 0.1271], ["Ag", "4e", 0.2217, 0.7492, 0.0965], ["Se", "4e", 0.2515, 0.0924, 0.6578], ["O", "4e", 0.1034, 0.6064, 0.8557], ["O", "4e", 0.2739, 0.5347, 0.313], ["O", "4e", 0.3124, 0.2186, 0.812]], "relaxed_in": "r²SCAN", "starting_structure": "a calculated one from the Materials Project"}, "values": {"host_band_gap_eV": 4.6, "stable_charges": [2, 1, 0], "further_charges_may_be_stable": true, "transition_levels": [{"charges": "+2/+1", "above_valence_band_eV": 1.93, "below_conduction_band_eV": 2.67}, {"charges": "+1/0", "above_valence_band_eV": 2.45, "below_conduction_band_eV": 2.15}]}, "ground_state": {"method": "r²SCAN", "program": "our DFT code", "energy_above_hull_meV_per_atom": 0, "magnetic_order": "none"}, "notes_on_the_results": {"notes": ["From another starting structure this defect rearranged the whole cell, so a lower form exists, its energies are upper limits, and its levels may be wrong.", "Charges from +2 to 0 were calculated, in a supercell of 96 atoms whose images lie 11.9 Å apart. There, at one mean-value k-point, away from Γ, VASP relaxed seven defect structures with PBEsol, and then, with r²SCAN, the best at each charge that the defect held. A relaxation stops, often at its first step in the second functional, once it is predicted to gain under 4 meV more in the first or 8 meV in the second, and that gain is counted. One that runs out of steps may have up to 50 meV left. The size correction (after Kumagai and Oba) uses a static permittivity of 8.4 to 11.7 by axis. Of two sites it is on the one that is lowest at a charge of +2, by 0.00 eV in PBEsol. Its other charges were started only there, and on another site its levels may differ.", "VASP then ran DD-RSH-CAM on three of the defect's structures and on the perfect cell, with the atoms held. Those are the states that were stable in r²SCAN or might become so, and the hybrid hasn't tested any other charge. The valence-band top is the perfect cell's highest level, moved by r²SCAN's step from its k-point to the true top, and the gap of 4.6 eV is DD-RSH-CAM's by our DFT code. DD-RSH-CAM's share of exact exchange falls from 100% at short range to 22% at long range, which is the inverse of the crystal's electronic permittivity, and is half way between at 0.3 Å.", "As the Fermi level rises through the gap, the defect's charge goes from +2 to +1, then 0. (+2/+1) lies 1.93 eV above the valence-band top and 2.67 eV below the conduction-band bottom. (+1/0) lies 2.45 eV above the valence-band top and 2.15 eV below the conduction-band bottom. No negative state was found to be stable in the gap.", "Counting from the valence-band top, the study from r²SCAN's energies, in HSE06's gap of 3.3 eV, has (+2/+1) at 1.03 eV; (+1/0) at 1.47 eV. That puts (+2/+1) 2.32 eV and (+1/0) 1.88 eV below HSE06's conduction-band bottom.", "At a charge of +2, its nearest Se (at first 1.72 Å away) moves about 0.5 Å outwards. At a charge of +1, with one unpaired electron and 87% of the atoms' spin on one Se and two O, its nearest Se (at first 1.72 Å away) moves about 0.2 Å inwards. At a charge of 0, its nearest Se (at first 1.72 Å away) moves about 0.15 Å inwards.", "At a charge of +2, DD-RSH-CAM leaves a force of 1.9 eV/Å, net of any in the perfect cell, on an atom, so that state might gain up to some tenths of an eV by relaxing.", "At a charge of +1 at least one starting structure didn't settle, or rearranged the whole cell, and is left out. It didn't settle on every site, so a lower one may have been missed. No run was made at a negative charge, since the search stops where PBEsol shows no level of the defect's own for more electrons, so such a state isn't ruled out."]}, "run_times": {"this_property": ["Our DFT code, r²SCAN DFPT permittivity and Born charges with their ground state (24 atoms, 48 k-points, further k-points of its own for the field's response): 40 s on 16 vCPUs (AMD EPYC).", "Our DFT code, RPA@r²SCAN dielectric matrix at one q-point with its ground state (24 atoms, 2 k-points, 1,455 empty bands, 150 eV screening cutoff): 44 s on 16 vCPUs (AMD EPYC).", "Our DFT code, DD-RSH-CAM single point (24 atoms, 45 k-points): 4.6 min on 16 vCPUs (AMD EPYC).", "Our DFT code, DD-RSH-CAM's screened stand-in single point with band energies (24 atoms, 45 k-points, bands at 3 k-points): 6.7 min on 16 vCPUs (AMD EPYC).", "Our DFT code, r²SCAN single point (24 atoms, 36 k-points): 17 s on 4 vCPUs (AMD EPYC).", "Our DFT code, HSE06 single point with band energies (24 atoms, 45 k-points, bands at 3 k-points): 5.8 min on 16 vCPUs (AMD EPYC).", "Our DFT code, r²SCAN single point with band energies (24 atoms, 72 k-points, bands at 4 k-points): 13 s on 16 vCPUs (AMD EPYC).", "Our DFT code, r²SCAN DFPT Γ-point phonons, permittivity and Born charges with their ground state (24 atoms, 48 k-points, further k-points of its own for the field's response): 2.4 min on 16 vCPUs (AMD EPYC).", "pydefect, finite-size charge corrections, 10 runs: 2 to 3 s each on 4 vCPUs, summing to 23 s.", "Its runs, timed or not, include those on the perfect crystal, and the semilocal search for the defect's structures."]}}